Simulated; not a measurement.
{"formula": "LaY2ScTe4", "space_group": "P2/m", "property": "optical response and colour of a metal", "method": {"name": "r²SCAN+rVV10", "program": "dft", "known_error": "In our tests on 21 metals, its reflectance near 633 nm missed the measured one by 4 percentage points in the median, but by 19 to 28 in copper, TiN and AuAl₂, and in an earlier test by 38 in VN."}, "notes": ["The spectrum is that of independent particles, without local fields or spin–orbit coupling. The free electrons' damping isn't calculated, but taken as 0.1 eV. The transitions between bands are smeared by 0.1 eV, and their lifetimes, which would smooth peaks and dips, are left out.", "A reflectance is a flat surface's at normal incidence, and the colour is that of its mirror reflection in daylight. They and ε are means over polarisations. The film is free-standing and has that mean ε, and the sunlight is AM1.5G. The sphere is far smaller than the wavelength, and a value for a range is a mean over photon energy. The dip is the lowest clear local minimum from 390 to 750 nm, and its place is only rough.", "r²SCAN+rVV10 misplaces the f levels of La, so the transitions from or to them are unreliable.", "The lowest plasmon is taken as the first energy at which ε₁ rises through zero with an ε₂ under 2, or under 5 if that zero is sharp. The strongest peak of energy loss can lie far higher. Over 8 eV ε₁ often grazes zero, so the plasmon can be many eV wide, and another zero could have counted. Its energy hasn't been tested against measurement."], "structure": {"cell": {"a": 7.537, "b": 4.347, "c": 7.584, "beta": 109.3}, "sites": [["La", "1a", 0, 0, 0], ["Y", "1e", 0.5, 0.5, 0], ["Y", "1g", 0.5, 0, 0.5], ["Sc", "1f", 0, 0.5, 0.5], ["Te", "2m", 0.2461, 0, 0.7353], ["Te", "2n", 0.2562, 0.5, 0.2658]], "relaxed_in": "r²SCAN+rVV10", "starting_structure": "a calculated one from the Alexandria database"}, "values": {"unscreened_plasma_energy_of_free_electrons_eV": 4.93, "polarisation_of_plasmon_and_onset": "none, as they are those of the mean ε", "lowest_plasmon_eV": 15.78, "interband_onset_eV": null, "reflectance_percent": {"450 nm": 14, "550 nm": 18, "633 nm": 35, "650 nm": 38}, "permittivity_at_633_nm": {"ε1": -1.2, "ε2": 3.4}, "dip_in_reflectance": {"wavelength_nm": 490, "reflectance_percent": 10}, "interband_ε2": {"0.5 eV": 10, "0.75 eV": 4.9, "1 eV": 4.0, "1.25 eV": 3.4, "1.5 eV": 3.0, "2 eV": 3.0, "3 eV": 2.8, "5 eV": 8.6}, "plasmonic_quality_−ε1/ε2_at_633_nm": 0.34, "colour_CIELAB": {"L*": 52, "a*": 20, "b*": 15, "C*": 25}, "sunlight_absorbed_by_an_opaque_piece_percent": 48, "daylight_through_a_10_nm_film_percent": 75, "width_of_hyperbolic_range_eV": 0.0, "absorption_of_a_small_sphere_in_water_um2_per_um3": {"400 to 700 nm": 22, "700 to 1350 nm": 20}, "mean_interband_ε2_from_800_to_2500_nm": 4.5}, "ground_state": {"method": "r²SCAN+rVV10", "program": "dft", "energy_above_hull_meV_per_atom": 68, "magnetic_order": "none"}, "notes_on_the_results": {"notes": ["The mean ε₁ first rises through zero at 2.16 eV, but with an ε₂ of 2.9 that is too damped to count as a plasmon. With such a loss a zero counts only if its width is under a fifth of its energy, and this one's width is 1.02 eV. The lowest zero that is sharp, or has little loss, is the plasmon at 15.78 eV.", "Up to 8 eV, the mean ε₂ of the transitions between bands has a local peak of 9.4 at 5.6 eV. It is already over 1 at 0.3 eV, the lowest energy that is looked at, so no onset is given. A clear window, in which it stays under 1 just above the plasmon, is looked for only where the plasmon lies under 5 eV.", "Between 0.5 and 5 eV, a small sphere of it in water absorbs with its most prominent peak at 1.69 eV, where its cross-section for each volume is 50 μm² per μm³ and ε is −3.6 + 3.2i for the polarisation that absorbs most. The sphere's plasmon needs ε₁ near −3.5 and a small ε₂.", "From 5.82 eV to 6.46 eV, ε₁ is negative for one polarisation and positive for another. But to count as hyperbolic it has to be larger in size than ε₂ in both, and no such range is 0.05 eV wide. Within that stretch it comes nearest at 6.00 eV, where ε is −0.73 + 9.4i at 24° from a and 0.61 + 8.4i at 43° from c."]}, "run_times": {"this_property": ["r²SCAN+rVV10 single point with independent-particle optics (8 atoms, 250 k-points, 147 bands, k·p interpolation between the k-points): 46 s on 16 vCPUs (AMD EPYC)."]}}